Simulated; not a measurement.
{"property": "core-level binding energies and their shifts (XPS)", "surface": "bare Rh(111)", "species": "COS (carbonyl sulfide), after a reaction on the surface. It is split into CO (bonded to the surface's Rh) and S (bonded to the surface's Rh). Within the adsorbate 1 S–C bond opened.", "structure_from": "r²SCAN+rVV10 in our DFT code relaxed it, after a search with a learned potential. That search was for the whole adsorbate and met this product on the way, so other products may lie lower, and the barrier to it wasn't calculated. In that functional it lies at -4.20 eV from the clean slab and the free adsorbate.", "series": ["Core levels of the products of the adsorption of COS on the close-packed faces of bare metals, changing the metal"], "slab": "The slab was cut from the bulk crystal, with 4 atomic layers. The lowest 2 are held at the bulk's places. Here its cell has 64 Rh, O, C and S in all, on 0.99 nm², which makes 1.01 of the added species per nm².", "definition": "A binding energy is the energy that takes one electron out of that atom's core shell, with the other electrons relaxed and the nuclei held, as in the main line of an X-ray photoelectron spectrum (XPS). It counts from the Fermi level. For a shift from a gas, the clean face's work function is added. A shift is this line less the other, so that a positive one is a higher binding energy. Its initial-state part is the change in the depth of the shell's Kohn–Sham level without a hole, and its final-state part is the rest, which is negative where the hole is better screened. Satellites, multiplets and vibrations are left out.", "method": "Plane-wave PAW DFT in VASP 6.6.1, in r²SCAN, RPBE and PBEsol, all on that one structure, with a cutoff of 450 eV, real-space projectors, Gaussian smearing of 0.15 eV, a Γ-centred 3×3 mesh, and the Coulomb kernel cut off across the vacuum. The PAW files are Rh, O, C and S_GW. Each energy is the difference of two self-consistent total energies, with and without the hole (ΔSCF). The hole is spherical and has no spin, and the rest of the core is frozen. The runs have no spin. The electron goes to the Fermi level. Our own classical correction, for a charge and its mirror image with the calculated dipole, takes out the repulsion of the hole's periodic images. Charges are Bader's, from critic2, and count the hole's own. They're only a rough guide to a shift, since a hole makes its atom's basin swell, and the border between two atoms of one element moves easily. So a species' gain of Bader electrons overstates what the hole draws from the slab, most of all where its atom is bonded to the surface. A bond here is a distance within about 0.4 Å of the sum of two covalent radii.", "scale": "The calculation gives only differences, so each functional is made to match one measured line of each element, which no shift depends on: S 2p3/2 at 170.2 eV in H2S gas (as given by Jolly, 1980); C 1s at 290.84 eV in CH4 gas (as given by Wang and Chong, 2025); O 1s at 539.9 eV in H2O gas (as given by Ozaki et al., 2016); Rh 3d5/2 at 307.2 eV from the Fermi level in rhodium (as given by the X-Ray Data Booklet).", "known_errors": "Our lab check was on faces of metals, clean and with atoms or small molecules. r²SCAN missed 19 measured shifts of the substrate's own top atoms by 0.07 eV on average, or 20% of their mean size (RPBE by 0.06 eV and PBEsol by 0.06 eV), and by 0.1 at most, and had the right sign in 15 of the 15 of 0.2 eV or more. It missed 34 binding energies by 0.20 eV on average, or 0.05% (RPBE by 0.26 eV and PBEsol by 0.27 eV), and by 0.7 at most. In a change of those from one species or surface to another it missed by 0.29 eV, or 23% of the changes' mean size. That met our own marks. It had no case like this one, with such a species on this sort of substrate, so these values' errors may be larger. On the molecules by which we chose the PAW files, r²SCAN's shifts differed on average from those of all-electron PySCF, whose whole core relaxes, by 0.29 eV for S (6%; 6 molecules; 0.05 eV in the final-state part alone), 0.05 eV for C (1%; 10 molecules; 0.03 eV in the final-state part alone) and 0.03 eV for O (2%; 8 molecules; 0.05 eV in the final-state part alone). No all-electron calculation has tested the frozen core of Rh. In tests on Al, Cu or Ru, a line moved by 0.02 eV on average and 0.07 at most with the holes twice as far apart, at the same coverage (6 holes, in PBEsol); by 0.01 eV on average and 0.02 at most with a finer k-mesh (6 holes, in PBEsol); by 0.04 eV on average and 0.14 at most with a cutoff of 600 eV and exact projectors (6 holes, in r²SCAN). At the top of a tall species the holes' distance moved one by 0.11 eV. No thicker slab of a metal was tested. No shift of a surface species from a free molecule was checked against measurements, and such a one also has the error of the face's vacuum level. The lines are for this coverage, and include the field of the species in the other cells. In three PBEsol tests outside metals, a quarter of the coverage moved a line by 0.14 to 0.37 eV, or 14 to 27% of the species' change to the vacuum level. A line also depends on its structure: bonds 0.02 Å shorter moved one molecule's Hf 4f by 0.22 eV.", "substrate": {"about": "Its own lines are of a hole in a supercell of 64 atoms of the bulk crystal, at the slab's calculated lattice. The scales' crystals have lattices of their own, so even a pure metal's line can differ a little from the one that sets its scale.", "binding_energy_eV": {"Rh 3d5/2": {"r²SCAN": 307.22, "RPBE": 307.22, "PBEsol": 307.22}}, "clean_face's_work_function_eV": {"r²SCAN": 5.14, "RPBE": 4.97, "PBEsol": 5.29}, "work_function_with_the_species_in_r²SCAN_eV": 5.56}, "lines": [{"line": "S 2p3/2", "atom": "S1", "which_is": "S, bonded to 3 Rh of the surface", "atoms_like_it_with_itself": 1, "bond_lengths_ang": {"surface Rh": [2.24, 2.24, 2.25]}, "height_over_the_clean_face's_outermost_heavy_atom_ang": 1.7, "binding_energy_eV": {"r²SCAN": 161.55, "RPBE": 161.66, "PBEsol": 161.76}, "shifts": [{"from": "free COS's S bonded to C", "eV": {"r²SCAN": -4.01, "RPBE": -3.95, "PBEsol": -3.65}, "initial-state_part_in_r²SCAN_eV": 0.46, "final-state_part_in_r²SCAN_eV": -4.47}], "in_r²SCAN": {"bader_charge_without_and_with_the_hole_e": [-0.23, -0.32], "species'_gain_of_bader_electrons_with_the_hole": 1.09, "correction_for_the_hole's_images_already_included_eV": 0.0}}, {"line": "C 1s", "atom": "C2", "which_is": "C in CO, bonded to O, and to 3 Rh of the surface", "atoms_like_it_with_itself": 1, "bond_lengths_ang": {"O": [1.18], "surface Rh": [2.06, 2.06, 2.07]}, "height_over_the_clean_face's_outermost_heavy_atom_ang": 1.4, "binding_energy_eV": {"r²SCAN": 285.22, "RPBE": 285.19, "PBEsol": 285.38}, "shifts": [{"from": "free COS's C bonded to O and S", "eV": {"r²SCAN": -5.04, "RPBE": -4.87, "PBEsol": -4.57}, "initial-state_part_in_r²SCAN_eV": -1.0, "final-state_part_in_r²SCAN_eV": -4.04}], "in_r²SCAN": {"bader_charge_without_and_with_the_hole_e": [0.77, 0.07], "species'_gain_of_bader_electrons_with_the_hole": 1.15, "correction_for_the_hole's_images_already_included_eV": 0.0}}, {"line": "O 1s", "atom": "O3", "which_is": "O in CO, bonded to C", "atoms_like_it_with_itself": 1, "bond_lengths_ang": {"C": [1.18]}, "height_over_the_clean_face's_outermost_heavy_atom_ang": 2.6, "binding_energy_eV": {"r²SCAN": 530.31, "RPBE": 530.35, "PBEsol": 530.42}, "shifts": [{"from": "free COS's O bonded to C", "eV": {"r²SCAN": -4.98, "RPBE": -4.96, "PBEsol": -4.71}, "initial-state_part_in_r²SCAN_eV": -1.0, "final-state_part_in_r²SCAN_eV": -3.98}], "in_r²SCAN": {"bader_charge_without_and_with_the_hole_e": [-1.1, -0.72], "species'_gain_of_bader_electrons_with_the_hole": 0.87, "correction_for_the_hole's_images_already_included_eV": -0.01}}, {"line": "Rh 3d5/2", "atom": "Rh4", "which_is": "surface Rh bonded to 9 Rh, and to C of the species", "atoms_like_it_with_itself": 3, "bond_lengths_ang": {"Rh": "2.62 to 2.74", "species C": [2.06]}, "height_over_the_clean_face's_outermost_heavy_atom_ang": 0.1, "binding_energy_eV": {"r²SCAN": 306.9, "RPBE": 306.9, "PBEsol": 306.88}, "shifts": [{"from": "the substrate's own line", "eV": {"r²SCAN": -0.32, "RPBE": -0.32, "PBEsol": -0.33}, "initial-state_part_in_r²SCAN_eV": -0.44, "final-state_part_in_r²SCAN_eV": 0.12}], "in_r²SCAN": {"bader_charge_without_and_with_the_hole_e": [0.05, -0.08], "range_of_the_like_atoms'_initial-state_shifts_from_this_one_eV": [-0.11, 0.0], "correction_for_the_hole's_images_already_included_eV": 0.0}}, {"line": "Rh 3d5/2", "atom": "Rh5", "which_is": "surface Rh bonded to 9 Rh, and to S of the species", "atoms_like_it_with_itself": 3, "bond_lengths_ang": {"Rh": "2.64 to 2.75", "species S": [2.24]}, "height_over_the_clean_face's_outermost_heavy_atom_ang": 0.1, "binding_energy_eV": {"r²SCAN": 307.09, "RPBE": 307.07, "PBEsol": 307.06}, "shifts": [{"from": "the substrate's own line", "eV": {"r²SCAN": -0.13, "RPBE": -0.15, "PBEsol": -0.16}, "initial-state_part_in_r²SCAN_eV": -0.28, "final-state_part_in_r²SCAN_eV": 0.15}], "in_r²SCAN": {"bader_charge_without_and_with_the_hole_e": [0.03, -0.1], "range_of_the_like_atoms'_initial-state_shifts_from_this_one_eV": [-0.03, 0.03], "correction_for_the_hole's_images_already_included_eV": 0.0}}], "agreement_of_the_functionals": {"shifts_whose_sign_they_agree_on": 5, "shifts_whose_sign_they_disagree_on": 0, "their_mean_span": "0.23 eV, or 8% of the shifts' mean size"}, "clean_face's_top_atoms'_binding_energies_in_r²SCAN_eV": ["Rh bonded to 9 Rh, 0.0 Å deep: 306.79", "Rh bonded to 12 Rh, 2.2 Å deep: 307.41"], "structure": {"about": "In Å, with z along the outward normal. The atoms with lines are numbered, and the rest of the species and the slab's nearest atoms follow.", "cell_ang": [[10.714, 0.0, 0.0], [-5.357, 9.279, 0.0], [0.0, 0.0, 20.0]], "atoms": ["S1 0.00 0.00 0.00", "C2 1.37 3.88 -0.27", "O3 1.37 3.87 0.91", "Rh4 1.36 5.45 -1.60", "Rh5 -1.36 0.79 -1.58", "Rh -0.01 3.12 -1.59", "Rh 2.73 3.07 -1.60", "Rh 0.02 -1.58 -1.59", "Rh 1.39 0.75 -1.60", "Rh 2.65 7.72 -1.67", "Rh -4.01 0.78 -1.68", "Rh -2.66 3.09 -1.67", "Rh 0.02 7.74 -1.68", "Rh -2.66 1.55 -3.83", "Rh 0.02 6.18 -3.83", "Rh 2.70 6.18 -3.83", "Rh -1.35 5.42 -1.68", "Rh 4.06 5.43 -1.68", "Rh 1.36 3.86 -3.81", "Rh 0.02 1.54 -3.82", "Rh -1.31 -0.77 -3.82", "Rh -2.62 7.71 -1.67"]}, "run_times": ["the ground state of a slab in VASP, in PBEsol and then RPBE and then r²SCAN (67 atoms): 1,532 s on 16 vCPUs (AMD EPYC).", "a core hole of a slab in VASP, in PBEsol and then RPBE and then r²SCAN, 5 runs (67 atoms): 1,603 to 2,855 s each on 16 vCPUs (AMD EPYC, Intel Xeon)."]}